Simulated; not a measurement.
{"formula": "La2NiIr4Ge3", "space_group": "P-4m2", "property": "electric field gradients and quadrupole couplings", "method": {"name": "r²SCAN", "program": "our DFT code", "known_error": "These runs use our DFT code's usual PAW data, as the ground state did."}, "notes": ["The gradients are for atoms at rest. Vzz is the tensor's principal value of largest size. A coupling is the size of eQVzz/h, for the isotope's tabulated quadrupole moment Q (Stone, IAEA, INDC(NDS)-0833, 2021). A site's number counts its element's sites in the structure's order.", "Spin–orbit coupling is left out, which can move the gradients at and beside Ir. In our tests it moved some heavy elements' by next to nothing, and Bi's in Bi₂Se₃ by over half.", "The gradients are those of the magnetic state, whose order, uneven filling of the orbitals or slight distortion can give a site a gradient or an asymmetry that the structure's symmetry forbids. Where it makes a site's atoms differ, the largest is given. An NQR line leaves out the hyperfine field of that order, which would split it.", "The remaining notes are on the crystal's structure and ground state.", "r²SCAN can give a metal moments that are too large, or that the real one lacks, and can choose the wrong order."], "caution": "Some of these results are doubtful; see the notes after them.", "values": {"sites": {"La": {"Vzz_1e21_V_per_m2": 2.25, "asymmetry": 0.14, "isotope": "139La", "quadrupole_coupling_size_MHz": 11.2, "highest_NQR_line_MHz": 2.4}, "Ni": {"Vzz_1e21_V_per_m2": 0.07, "asymmetry": 0.0, "isotope": "61Ni", "quadrupole_coupling_size_MHz": 0.279, "highest_NQR_line_MHz": 0.139}, "Ir1": {"Vzz_1e21_V_per_m2": 10.8, "asymmetry": 0.0, "Vzz_axis": "along c", "isotope": "191Ir", "quadrupole_coupling_size_MHz": 213, "highest_NQR_line_MHz": 107}, "Ir2": {"Vzz_1e21_V_per_m2": 10.7, "asymmetry": 0.0, "Vzz_axis": "along c", "isotope": "191Ir", "quadrupole_coupling_size_MHz": 212, "highest_NQR_line_MHz": 106}, "Ir3": {"Vzz_1e21_V_per_m2": -14.1, "asymmetry": 0.96, "Vzz_axis": "along c (towards a neighbouring Ge)", "isotope": "191Ir", "quadrupole_coupling_size_MHz": 278, "highest_NQR_line_MHz": 159}, "Ge1": {"Vzz_1e21_V_per_m2": -4.63, "asymmetry": 0.0, "isotope": "73Ge", "quadrupole_coupling_size_MHz": 22.0, "highest_NQR_line_MHz": 3.66}, "Ge2": {"Vzz_1e21_V_per_m2": -4.81, "asymmetry": 0.07, "isotope": "73Ge", "quadrupole_coupling_size_MHz": 22.8, "highest_NQR_line_MHz": 3.8}}}, "structure": {"cell": {"a": 4.22, "c": 10.278}, "sites": [["La", "2g", 0, 0.5, 0.243], ["Ni", "1a", 0, 0, 0], ["Ir", "1c", 0.5, 0.5, 0.5], ["Ir", "1d", 0, 0, 0.5], ["Ir", "2g", 0, 0.5, 0.8706], ["Ge", "1b", 0.5, 0.5, 0], ["Ge", "2g", 0, 0.5, 0.6293]], "relaxed_in": "r²SCAN", "starting_structure": "a calculated one from the Alexandria database"}, "ground_state": {"method": "r²SCAN", "program": "our DFT code", "energy_above_hull_meV_per_atom": 28, "magnetic_order": "antiferromagnetic", "kind_of_order_is_decided_in_this_method": false}, "notes_on_the_results": {"notes": ["By Löwdin's projections in our DFT code, Ir1's d orbitals hold 8.07 electrons, and dxy + dx²−y² − (dxz + dyz)/2 − dz² is −0.17, with z along the axis of Vzz; Ir2's d orbitals hold 8.08 electrons, and dxy + dx²−y² − (dxz + dyz)/2 − dz² is −0.19, with z along the axis of Vzz; Ir3's d orbitals hold 8.14 electrons, and dxy + dx²−y² − (dxz + dyz)/2 − dz² is +0.03, with z along the axis of Vzz. These counts move charge from anions to cations, so they compare only between sites with like neighbours, and to about 0.03 electron. A positive imbalance makes Vzz more positive, but uneven p orbitals, which aren't counted, often outweigh it.", "The gradient at Ir1, Ir2 and Ir3 is less sure than the known error says.", "The gradient at Ni is less sure than the known error says. In our repeats of gradients over 0.3 × 10²¹ V/m² that passed our other checks, our DFT code's and VASP's sizes differed by over a quarter at 17 of 48 sites of Ni, against 4% of the sites of most other elements.", "At La, Ni, Ge1 and Ge2, a coarser mesh of k-points may change the gradient by up to a quarter, or by 0.04 × 10²¹ V/m² where it is small.", "Where the asymmetry is near 1, Vzz's sign and axis say little.", "The remaining notes are on the crystal's structure and ground state.", "The magnetic order is undecided, since the lowest states are too close to rank with confidence."]}, "run_times": {"this_property": ["Our DFT code, r²SCAN single point with electric field gradients (20 atoms, 484 k-points, spin-polarised): 3.5 min on 16 vCPUs (Intel Xeon).", "Our DFT code, r²SCAN single point with electric field gradients on a coarser k-mesh as a check (20 atoms, 288 k-points, spin-polarised): 4.2 min on 16 vCPUs (Intel Xeon).", "Our DFT code, r²SCAN single point (20 atoms, 288 k-points, spin-polarised): 93 s on 16 vCPUs (AMD EPYC).", "Together these used 2.5 vCPU-hours."]}}